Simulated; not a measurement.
{"formula": "Ga2PaCl8", "space_group": "C2/m", "property": "magnetic ground state among collinear orders", "method": {"name": "r²SCAN+rVV10", "program": "dft", "known_error": "On compounds of Ce, Yb and the actinides in our tests, it told rightly whether a magnet has a net moment or is an antiferromagnet in 29 of 41, and gave moments to 30 of 43 that have no magnetic order. Its competing phases and elements may have used any of our builds. Put on one zero, their energies agreed within 0.13 meV per atom in nine of ten, but about one magnetic run in fifty ended in another state."}, "notes": ["The moments are spins alone, and a site's is that within a sphere whose radius is about 0.4 of its atom's shortest bond.", "The values with spin–orbit coupling rest on a further run, with no atom moved and the spins started along c. All the others leave it out.", "Few compounds of Pa have been made, so a missing competing phase is likelier than usual.", "A partly filled 5f shell has several states in r²SCAN, and a calculation can end in one that is up to 0.1 eV per atom above the lowest, with another gap and another ranking of the magnetic orders.", "The moments on protactinium are the spins alone, without the orbital moment, which opposes the spin and is usually as large or larger. The real moments on protactinium, and their order, may be quite different, or they may vanish.", "r²SCAN puts the filled 5f levels of protactinium too high and the empty ones too low, so the real gap may be much wider than r²SCAN's, as it was by 1.5 to 2 eV in our tests of three dioxides.", "With spin–orbit coupling a gap in r²SCAN+rVV10 is usually too narrow, so it needn't be nearer the real one than the gap without."], "caution": "Some of these results are doubtful; see the notes after them.", "values": {"magnetic_order": "ferromagnetic", "kind_of_order_is_decided_in_this_method": false, "net_moment_μB_per_formula_unit": 1.0, "magnetisation_T": 0.038, "site_moments_μB": {"Pa": 0.91}, "with_spin_orbit": {"sizes_of_spin_moments_μB": {"Pa": 0.85}, "net_spin_moment_μB_per_formula_unit": 0.94}, "without_it_on_the_same_k_points": {"sizes_of_spin_moments_μB": {"Pa": 0.91}, "net_spin_moment_μB_per_formula_unit": 1.0}, "list_of_orders": [{"order": "spins opposed in none of the Pa–Pa pairs at 5.85 Å and all at 9.22 Å", "energy_meV_per_magnetic_atom": 0.0}, {"order": "parallel spins", "energy_meV_per_magnetic_atom": 0}, {"order": "spins opposed in half of the Pa–Pa pairs at 5.85 Å and all at 9.22 Å", "energy_meV_per_magnetic_atom": 0.1}, {"order": "spins opposed in half of the Pa–Pa pairs at 5.85 Å and none at 9.22 Å", "energy_meV_per_magnetic_atom": 0.1}, {"order": "spins opposed in all of the Pa–Pa pairs at 5.85 Å and all at 9.22 Å", "energy_meV_per_magnetic_atom": 0.3}]}, "structure": {"cell": {"a": 9.221, "b": 7.212, "c": 9.222, "beta": 97.03}, "sites": [["Ga", "4i", 0.0823, 0, 0.4083], ["Pa", "2a", 0, 0, 0], ["Cl", "4i", 0.2778, 0, 1.0026], ["Cl", "4i", 0.316, 0, 0.458], ["Cl", "8j", 0.0285, 0.2338, 0.2363]], "relaxed_in": "r²SCAN+rVV10", "starting_structure": "a calculated one from the Alexandria database"}, "ground_state": {"method": "r²SCAN+rVV10", "program": "dft", "energy_above_hull_meV_per_atom": 46}, "notes_on_the_results": {"notes": ["By their coarse meshes of k-points, the list's energies can be several meV off.", "The lowest orders that were compared lie within 1 meV per magnetic atom of each other, so in this method the crystal would order only below about 10 K, if at all, unless other pairs of spins couple more strongly.", "The magnetic order is undecided, since the lowest states are too close to rank with confidence. One of them has opposed spins and no net moment, and the values are for another.", "This is the lowest state found from 11 collinear starts. The list's distances and energies, per Pa, are from rougher runs with fewer k-points, on the structure relaxed from parallel spins. With the full k-points, and relaxed only where that promised a gain, the best other state lies within 0.1 meV per Pa of it. The list leaves out further states, from +0.3 up."]}}